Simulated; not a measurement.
{"formula": "TiNi2Au", "space_group": "Pmmn", "property": "orbital make-up of the electronic states", "method": {"name": "r²SCAN, with Löwdin's projections of the states", "program": "our DFT code", "known_error": "In our tests on 61 crystals, our DFT code and VASP agreed within 0.05 eV on a centre and 1 point on a share nine times in ten, but another choice of orbitals often changes a share by 10 to 60% of itself, and typically moves a centre by 0.1 eV, or by 0.3 for an early metal's d and 0.7 for a metal's p."}, "notes": ["Our DFT code projects the states on free atoms' orbitals, made orthogonal by Löwdin's method, and our own script averages over energy, so counts and shares are approximate.", "A shell's centre is the mean energy of the middle 80% of its filled states, over all its element's atoms, and its marks are the means around their 10% and 90% points. Its count includes its share of the bonds, so a formally empty shell has one too.", "Energies are from the Fermi level, and states are counted down to −12 eV, or −17 for Ti 3d. A shell may have gaps between its marks, so its centre is a mean and needn't be a level. Weight in a distant band can pull a mark far out, and the centre too.", "Densities of states are of both spins, and are converged to about 5%, except beside narrow peaks and in dips. Those at the Fermi level are averaged over about 0.1 eV, so beside a steep edge they take in its tail.", "The rest of the states lies in shells that aren't named, such as most elements' outer s, or in no orbital, as between the atoms. Most metals' empty p shells aren't projected on, so their neighbours' counts and shares take in part of that weight.", "These states are calculated without spin–orbit coupling, which would split Au 5d."], "structure": {"origin_choice": 2, "cell": {"a": 4.343, "b": 5.369, "c": 4.533}, "sites": [["Ti", "2a", 0.25, 0.25, 0.186], ["Ni", "4e", 0.25, 0.0019, 0.6677], ["Au", "2b", 0.25, 0.75, 0.1795]], "relaxed_in": "r²SCAN", "starting_structure": "a calculated one from the Alexandria database"}, "values": {"filled_shells": {"Ti 3d": {"electrons_per_atom": 2.9, "centre_eV": -2.39, "lower_mark_eV": -6.0, "upper_mark_eV": -0.4}, "Ni 3d": {"electrons_per_atom": 8.9, "centre_eV": -1.84, "lower_mark_eV": -3.5, "upper_mark_eV": -0.8}, "Au 5d": {"electrons_per_atom": 9.5, "centre_eV": -5.7, "lower_mark_eV": -6.5, "upper_mark_eV": -3.2}}, "states_at_the_fermi_level_per_eV_per_atom": 0.56, "mean_states_per_eV_per_atom_in_ranges_from_the_fermi_level": {"−1.5 to 0 eV": 1.36, "−0.3 to 0 eV": 0.66, "0 to 0.3 eV": 0.54, "0 to 1.5 eV": 0.73}, "shares_at_the_fermi_level_percent": {"Ni 3d": 39, "Ti 3d": 36, "Au 5d": 6, "the rest": 19}, "states_at_the_fermi_level_per_eV_per_atom_of_its_element": {"Ti 3d": 0.8, "Ni 3d": 0.43, "Au 5d": 0.13}}, "ground_state": {"method": "r²SCAN", "program": "our DFT code", "energy_above_hull_meV_per_atom": 79, "magnetic_order": "none"}, "notes_on_the_results": {"notes": ["Within 1.5 eV of the Fermi level the density of states, per eV and atom and averaged over about 0.1 eV, is highest (2.36) at −1.20 eV. It stays above half of that from −2.63 to −0.68 eV, which reaches beyond those 1.5 eV. Within 1.5 eV of the Fermi level it is lowest (0.35) at +1.00 eV."]}, "run_times": {"this_property": ["Our DFT code, r²SCAN single point with density of states (8 atoms, 448 k-points, 2,700-point k-mesh for the density of states): 32 s on 16 vCPUs (Intel Xeon)."]}}